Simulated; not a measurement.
{"formula": "NbNi2TeSe2", "space_group": "P2_1/m", "property": "band gap", "method": {"name": "HSE06, without phonons or spin–orbit coupling, but for the values that name the coupling", "program": "dft", "known_error": "In our tests HSE06 closed several narrow gaps, of up to 0.3 eV, and an optical one of 0.75 eV. A zero can also be false where the real crystal has a lower symmetry."}, "notes": ["The calculation keeps the crystal's symmetry, so it could miss a gap that needs orbitals or charges to order, or atoms to pair."], "caution": "The crystal's structure or ground state is in some doubt; see the notes after the results.", "structure": {"cell": {"a": 7.257, "b": 3.524, "c": 10.061, "beta": 106.88}, "sites": [["Ni", "2e", 0.051, 0.25, 0.4328], ["Ni", "2e", 0.5924, 0.25, 0.0914], ["Nb", "2e", 0.2237, 0.25, 0.6963], ["Te", "2e", 0.6049, 0.25, 0.8379], ["Se", "2e", 0.7255, 0.25, 0.4949], ["Se", "2e", 0.9332, 0.25, 0.1823]], "relaxed_in": "r²SCAN+rVV10", "starting_structure": "a calculated one from the Open Quantum Materials Database"}, "values": {"band_gap_eV": 0.0, "band_gap_with_spin_orbit_eV": 0.0}, "ground_state": {"method": "r²SCAN+rVV10", "program": "dft", "energy_above_hull_meV_per_atom": 39, "band_gap_eV": 0.0, "band_gap_with_spin_orbit_eV": 0.0, "magnetic_order": "none"}, "notes_on_the_results": {"notes": ["When HSE06 is made self-consistent with spin–orbit coupling, there is still no gap.", "The remaining notes are on the crystal's structure and ground state.", "Another structure of this formula, one from OQMD in space group P2_1/m too but with its atoms arranged differently, lies 14 meV per atom below the crystal."]}, "run_times": {"this_property": ["HSE06 single point with band energies (12 atoms, 70 k-points, bands at 11 k-points): 64 s on 16 vCPUs (Intel Xeon).", "HSE06 single point (12 atoms, 70 k-points): 28 s on 16 vCPUs (Intel Xeon).", "r²SCAN+SOC single point with band energies (12 atoms, 120 k-points, with a search for the band edges over many further k-points): 83 s on 16 vCPUs (Intel Xeon).", "HSE06+SOC single point with band energies (12 atoms, 70 k-points, bands at 4 k-points): 8.4 min on 32 vCPUs (Intel Xeon).", "r²SCAN single point (12 atoms, 48 k-points): 14 s on 4 vCPUs (Intel Xeon).", "r²SCAN single point (12 atoms, 336 k-points): 15 s on 16 vCPUs (Intel Xeon).", "r²SCAN single point with band energies (12 atoms, 168 k-points, bands at 270 k-points): 40 s on 16 vCPUs (Intel Xeon).", "Together these used 5.5 vCPU-hours."]}}